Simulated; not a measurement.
{"series": "Wet etching by H₃PO₄, with 1 further water molecule: Si–NHSiH₃, with OH or F on the centre", "what_changes": "the number of F groups on the centre", "about": "These values are gathered from the members' own records, and the series may have further members that aren't given here. A pair of members is compared in the methods that have both. The methods disagree on it if two put it in opposite orders, each by more than any stated margin, and it's otherwise too close to tell if one is within that margin. Signs are counted likewise. A percentage is null where the mean size is within the margin. Agreement between methods doesn't show that they're right.", "quantities": [{"quantity": "the free-energy barrier at 25 °C, in kJ/mol, as the largest rise from the separate reactants, their complex or an intermediate", "methods_and_checks": ["Each cluster is a free molecule, whose name gives the bond that breaks after a dash, or as atoms 1 and 2 of its SMILES, and one step's rate isn't a film's etch rate. The functionals' values are def2-TZVPD single points by PySCF 2.15.1, in SMD water unless another continuum is named, on B3LYP-D4's structures, which a learned potential proposed, and with B3LYP-D4's vibrations. Any CCSD(T) is Psi4 1.11's DLPNO, with MP2's correction to the basis limit and ωB97M-V's solvation. The separate reactants are the cluster alone, and the etchant with its waters, each at 1 mol/L but for water, which is pure. Every method's barrier is along the path whose top is the lowest found by ωB97M-V, though it may start from a minimum beside that path, and every method's highest free energy is on that same path, which needn't be the lowest by the other methods. These calculations missed their check against measurements. ωB97M-V's barriers are 13 kJ/mol (17%) off on average for molecules in water, and order 49 of 53 clearly different pairs rightly, but its differences are about as far off as the measured ones are large. Against films' etch rates it's 27 kJ/mol (30%) off for Si, Ge and their compounds, and 44 (54%) too low for metals' oxides. It orders only 24 of 35 clear pairs of films rightly, and wrongly makes nitride faster than silica in dilute HF, and Ge slower than Si in H₂O₂."], "members": [{"member": "Si(OH)₃–NHSiH₃", "note": "Associative.", "ωB97M-V": 34.2, "PBE0-D3(BJ)": 32.2, "r²SCAN-D4": 28.8, "LC-ωPBE-D3(BJ)": 34.8, "ωB97M-V in C-PCM": 38.2}, {"member": "SiF₃–NHSiH₃", "note": "Associative.", "ωB97M-V": 50.5, "PBE0-D3(BJ)": 48.2, "r²SCAN-D4": 47.6, "LC-ωPBE-D3(BJ)": 54.6, "ωB97M-V in C-PCM": 45.1}]}, {"quantity": "the path's highest free energy above the separate reactants at 25 °C, in kJ/mol", "methods_and_checks": ["Each cluster is a free molecule, whose name gives the bond that breaks after a dash, or as atoms 1 and 2 of its SMILES, and one step's rate isn't a film's etch rate. The functionals' values are def2-TZVPD single points by PySCF 2.15.1, in SMD water unless another continuum is named, on B3LYP-D4's structures, which a learned potential proposed, and with B3LYP-D4's vibrations. Any CCSD(T) is Psi4 1.11's DLPNO, with MP2's correction to the basis limit and ωB97M-V's solvation. The separate reactants are the cluster alone, and the etchant with its waters, each at 1 mol/L but for water, which is pure. Every method's barrier is along the path whose top is the lowest found by ωB97M-V, though it may start from a minimum beside that path, and every method's highest free energy is on that same path, which needn't be the lowest by the other methods. These calculations missed their check against measurements. ωB97M-V's barriers are 13 kJ/mol (17%) off on average for molecules in water, and order 49 of 53 clearly different pairs rightly, but its differences are about as far off as the measured ones are large. Against films' etch rates it's 27 kJ/mol (30%) off for Si, Ge and their compounds, and 44 (54%) too low for metals' oxides. It orders only 24 of 35 clear pairs of films rightly, and wrongly makes nitride faster than silica in dilute HF, and Ge slower than Si in H₂O₂."], "members": [{"member": "Si(OH)₃–NHSiH₃", "ωB97M-V": 34.2, "PBE0-D3(BJ)": 32.2, "r²SCAN-D4": 28.8, "LC-ωPBE-D3(BJ)": 34.8, "ωB97M-V in C-PCM": 38.2}, {"member": "SiF₃–NHSiH₃", "ωB97M-V": 28.6, "PBE0-D3(BJ)": 30.1, "r²SCAN-D4": 25.8, "LC-ωPBE-D3(BJ)": 31.0, "CCSD(T)": 35.6, "ωB97M-V in C-PCM": 29.7}], "agreement": {"margin": 4.0, "all methods": {"on_each_member's_sign": {"agree": 2, "disagree": 0}, "on_each_pair's_order": {"agree": 0, "disagree": 0, "too_close_to_tell": 1}}, "PBE0-D3(BJ) against ωB97M-V": {"on_each_member's_sign": {"agree": 2, "disagree": 0}, "on_each_pair's_order": {"agree": 0, "disagree": 0, "too_close_to_tell": 1}, "mean_difference": -0.25, "mean_absolute_difference_as_percent_of_the_mean_size": 5.6, "mean_absolute_difference_in_changes_between_members_as_percent_of_their_mean_size": 62.5}, "r²SCAN-D4 against ωB97M-V": {"on_each_member's_sign": {"agree": 2, "disagree": 0}, "on_each_pair's_order": {"agree": 0, "disagree": 0, "too_close_to_tell": 1}, "mean_difference": -4.1, "mean_absolute_difference_as_percent_of_the_mean_size": 13.1, "mean_absolute_difference_in_changes_between_members_as_percent_of_their_mean_size": 46.4}, "LC-ωPBE-D3(BJ) against ωB97M-V": {"on_each_member's_sign": {"agree": 2, "disagree": 0}, "on_each_pair's_order": {"agree": 0, "disagree": 0, "too_close_to_tell": 1}, "mean_difference": 1.5, "mean_absolute_difference_as_percent_of_the_mean_size": 4.8, "mean_absolute_difference_in_changes_between_members_as_percent_of_their_mean_size": 32.1}, "ωB97M-V in C-PCM against ωB97M-V": {"on_each_member's_sign": {"agree": 2, "disagree": 0}, "on_each_pair's_order": {"agree": 1, "disagree": 0}, "mean_difference": 2.55, "mean_absolute_difference_as_percent_of_the_mean_size": 8.1, "mean_absolute_difference_in_changes_between_members_as_percent_of_their_mean_size": 51.8}}}, {"quantity": "the free energy of the whole reaction with the neutral reagent, between separate molecules with no explicit water at 25 °C, in kJ/mol", "methods_and_checks": ["Each cluster is a free molecule, whose name gives the bond that breaks after a dash, or as atoms 1 and 2 of its SMILES, and one step's rate isn't a film's etch rate. The functionals' values are def2-TZVPD single points by PySCF 2.15.1, in SMD water unless another continuum is named, on B3LYP-D4's structures, which a learned potential proposed, and with B3LYP-D4's vibrations. Any CCSD(T) is Psi4 1.11's DLPNO, with MP2's correction to the basis limit and ωB97M-V's solvation. The separate reactants are the cluster alone, and the etchant with its waters, each at 1 mol/L but for water, which is pure.", "Against eight measured equilibria, ωB97M-V's net reactions are 28 kJ/mol (109%) too favourable for the four in which HF replaces a borate's OH, and 6 (47%) off on average for the rest."], "members": [{"member": "Si(OH)₃–NHSiH₃", "ωB97M-V": -30.0, "PBE0-D3(BJ)": -28.2, "r²SCAN-D4": -32.0, "LC-ωPBE-D3(BJ)": -28.0, "CCSD(T)": -30.6, "ωB97M-V in C-PCM": -35.9}, {"member": "SiF₃–NHSiH₃", "ωB97M-V": -6.0, "PBE0-D3(BJ)": -4.5, "r²SCAN-D4": -9.4, "LC-ωPBE-D3(BJ)": -3.5, "CCSD(T)": -8.1, "ωB97M-V in C-PCM": -10.7}], "agreement": {"margin": 4.0, "all methods": {"on_each_member's_sign": {"agree": 1, "disagree": 0, "too_close_to_tell": 1}, "on_each_pair's_order": {"agree": 1, "disagree": 0}}, "PBE0-D3(BJ) against ωB97M-V": {"on_each_member's_sign": {"agree": 2, "disagree": 0}, "on_each_pair's_order": {"agree": 1, "disagree": 0}, "mean_difference": 1.65, "mean_absolute_difference_as_percent_of_the_mean_size": 9.2, "mean_absolute_difference_in_changes_between_members_as_percent_of_their_mean_size": 1.3}, "r²SCAN-D4 against ωB97M-V": {"on_each_member's_sign": {"agree": 2, "disagree": 0}, "on_each_pair's_order": {"agree": 1, "disagree": 0}, "mean_difference": -2.7, "mean_absolute_difference_as_percent_of_the_mean_size": 15.0, "mean_absolute_difference_in_changes_between_members_as_percent_of_their_mean_size": 5.8}, "LC-ωPBE-D3(BJ) against ωB97M-V": {"on_each_member's_sign": {"agree": 1, "disagree": 0, "too_close_to_tell": 1}, "on_each_pair's_order": {"agree": 1, "disagree": 0}, "mean_difference": 2.25, "mean_absolute_difference_as_percent_of_the_mean_size": 12.5, "mean_absolute_difference_in_changes_between_members_as_percent_of_their_mean_size": 2.1}, "CCSD(T) against ωB97M-V": {"on_each_member's_sign": {"agree": 2, "disagree": 0}, "on_each_pair's_order": {"agree": 1, "disagree": 0}, "mean_difference": -1.35, "mean_absolute_difference_as_percent_of_the_mean_size": 7.5, "mean_absolute_difference_in_changes_between_members_as_percent_of_their_mean_size": 6.2}, "ωB97M-V in C-PCM against ωB97M-V": {"on_each_member's_sign": {"agree": 2, "disagree": 0}, "on_each_pair's_order": {"agree": 1, "disagree": 0}, "mean_difference": -5.3, "mean_absolute_difference_as_percent_of_the_mean_size": 29.4, "mean_absolute_difference_in_changes_between_members_as_percent_of_their_mean_size": 5.0}}}]}